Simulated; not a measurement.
{"formula": "MgV5Ru6", "space_group": "Immm", "property": "magnetic ordering temperature, exchange couplings and magnons", "method": {"name": "r²SCAN linear response, with a classical Monte Carlo", "program": "The DFT code and UppASD 6.0.2"}, "notes": ["The spins are turned slightly, with all the electrons free to relax, and the energy is mapped on E = −Σ J e·e over pairs of unit vectors, so a positive J favours parallel spins.", "The Curie–Weiss temperature is much rougher than an ordering temperature, and can have the wrong sign where couplings compete.", "A coupling's neighbours are the number of such pairs that an atom of its first site has, on average.", "An element's sites are numbered as they come in the structure.", "The remaining notes are on the crystal's structure and ground state.", "r²SCAN can give a metal moments that are too large, or that the real one lacks, and can choose the wrong order."], "caution": "Some of these results are doubtful; see the notes after them.", "values": {"curie_temperature_K": 159, "mean_field_temperature_K": 185, "curie_weiss_temperature_K": 174, "model_keeps_the_order": true, "magnon_bandwidth_meV": 424, "spin_wave_stiffness_meV_Å2": 1320, "exchange_stiffness_pJ_per_m": 6.7, "mean_spins_with_what_they_induce_μB": {"V1": 0.35, "V2": 0.57, "V3": 0.27}, "chief_couplings": [{"pair": "V1–V2", "distance_Å": 2.98, "neighbours": 4, "J_meV": 7.72}, {"pair": "V1–V2", "distance_Å": 5.21, "neighbours": 4, "J_meV": 2.08}, {"pair": "V2–V3", "distance_Å": 3.0, "neighbours": 2, "J_meV": 6.97}, {"pair": "V2–V3", "distance_Å": 3.02, "neighbours": 2, "J_meV": 4.74}, {"pair": "V2–V2", "distance_Å": 4.2, "neighbours": 1, "J_meV": -1.13}, {"pair": "V2–V2", "distance_Å": 4.26, "neighbours": 4, "J_meV": -1.56}, {"pair": "V2–V2", "distance_Å": 10.4, "neighbours": 2, "J_meV": 1.06}, {"pair": "V2–V2", "distance_Å": 10.4, "neighbours": 4, "J_meV": 0.72}, {"pair": "V1–V3", "distance_Å": 4.24, "neighbours": 8, "J_meV": -0.69}, {"pair": "V1–V3", "distance_Å": 4.24, "neighbours": 2, "J_meV": -0.2}]}, "structure": {"cell": {"a": 4.245, "b": 6, "c": 12.704}, "sites": [["Mg", "2a", 0, 0, 0], ["V", "2d", 0.5, 0, 0.5], ["V", "4i", 0, 0, 0.3348], ["V", "4j", 0.5, 0, 0.1661], ["Ru", "4h", 0, 0.2452, 0.5], ["Ru", "8l", 0, 0.252, 0.1697]], "relaxed_in": "r²SCAN", "starting_structure": "a calculated one from the Alexandria database"}, "ground_state": {"method": "r²SCAN", "program": "dft", "energy_above_hull_meV_per_atom": 19, "magnetic_order": "ferromagnetic"}, "notes_on_the_results": {"notes": ["In this calculation it is a metal. The moments on Ru1 (0.11 μB) and Ru2 (0.11 μB) count as induced, and not as spins. Induced moments are by Hirshfeld's partitioning.", "All of one atom's couplings add up to: V1 +42.5, V2 +60.0, V3 +33.6 meV. The model fades them out between 12 and 24 Å, and each sum is of the faded ones, though the chief couplings are given whole. Couplings that aren't listed change these sums markedly.", "In the model this order is stable against every small turn, so no spiral, canting or other order lies lower.", "Moments this small change their size as they turn, which the model leaves out, so the temperatures may be wrong by a factor of two or more.", "The magnons are from linear spin-wave theory without anisotropy. The higher magnons would be broadened by the electrons' spin flips. The model holds these small moments at a fixed size, so its magnons may be far off.", "The response is on a k-mesh of 576 points, with a smearing of 0.1 eV.", "A metal's distant couplings converge slowly. In our test on 142 metals of up to 16 atoms, by the force theorem, a k-mesh 1.5 times as fine, with the couplings faded out by 36 Å, changed the mean-field temperature by a median 1%. It changed those stiffnesses and magnon speeds that we would give as values by a median 3%, and one in ten by over 14%, and it reversed the order's stability against small turns in 9 of the metals."]}, "run_times": {"this_property": ["r²SCAN single point (12 atoms, 120 k-points, spin-polarised, light settings): 16 s on 4 vCPUs (Intel Xeon).", "r²SCAN single point with exchange couplings (12 atoms, 576 k-points, spin-polarised): 9.1 min on 16 vCPUs (Intel Xeon).", "UppASD, classical Heisenberg Monte Carlo temperature scan with the model's ground state and spin waves (5 spins and 4,388 couplings per cell, supercells of some thousands of spins): 4.8 min on 4 vCPUs (AMD EPYC).", "Together these used 2.8 vCPU-hours."]}}